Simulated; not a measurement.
{"material": "amorphous Hf₈₇Lu₁₃ oxide", "nominal_atomic_percent": {"Hf": 29.64, "Lu": 4.43, "O": 65.93}, "how_its_cells_were_made": "The learned potential PET-MAD-S 1.6 cooled 6 melts of about 99 atoms (starting temperature 4200 to 4500 K) at 93 to 280 K/ps, with its pressure corrected to DFT's, to 45% of their starting temperature, and then to 300 K in a few ps. VASP, in r²SCAN+rVV10 without spin, then relaxed each glass's atoms and volume at 0 K. Springs kept the hot anions from pairing. So fast a quench leaves more disorder than a real glass has, and the composition may really crystallise or unmix.", "cells": 6, "density": {"method": "The volume that VASP's r²SCAN+rVV10 gave after the learned potential's quench.", "known_error": "It was 4% from the measured density (root mean square) in 45 oxide glasses and dense films.", "g_per_cm3": 9.52}, "thermal_conductivity": {"method": "Calculated by the harmonic theory of Allen and Feldman, in r²SCAN+rVV10 without spin, by our plane-wave PAW DFT code. That relaxed each cell's atoms again at its volume, to 0.003 eV/Å, and found its force constants by perturbation theory, at 500 eV and Γ. They were interpolated to 4×4×4 wavevectors, with the long-ranged forces of the Born charges. A mode's diffusivity sums its couplings to the others by the heat flux, and we gave that sum's delta function a Gaussian's standard deviation of 1.1 to 1.2 meV, which is four spacings of the lower half of the modes. The modes have Bose–Einstein statistics, and the structure is frozen at every temperature. Anharmonicity, the long free paths of sound waves, any electrons' heat and a film's interfaces are left out.", "known_error": "It usually reads low, and it failed its check on films. For about 55 bulk oxide glasses at room temperature, it gave a median 0.8 of the measured value, and 0.65 to 1.1 for eight in ten. About a quarter of those were measured as diffusivities, which we multiplied by our own heat capacities. For 19 oxide and nitride films the median was 0.8 too, but that range was 0.5 to 1.6, and it predicted the changes between one laboratory's films no better than assuming none. In–Zn and In–Ga–Zn oxides read 0.45 to 0.75, and no oxide of Hf or Zr could be checked. Other temperatures are nearly unchecked, and the cold values can be much lower still, as Si₃N₄'s was at 100 K.", "numerical_tests": "In tests on three to fourteen oxide cells each, other k-points, a higher cutoff or HSE06 moved the value at 300 K by under 2%. Twice the atoms moved Al₂O₃'s by 2%, and SiO₂'s by −1 ± 8%. VASP's force constants, with our own sum, agreed within 3% in two cells.", "at_300_k_w_per_m_k": 0.846, "its_standard_error_over_the_cells": 0.02, "by_cell_at_300_k_w_per_m_k": {"1": 0.884, "2": 0.887, "3": 0.85, "4": 0.756, "5": 0.86, "6": 0.837}, "thermal_diffusivity_at_300_k_mm2_per_s": 0.332, "by_temperature_w_per_m_k": {"100 K": 0.42, "150 K": 0.576, "200 K": 0.696, "250 K": 0.783, "300 K": 0.846, "400 K": 0.924, "500 K": 0.967, "600 K": 0.993}}, "minimum_thermal_conductivity": {"method": "Cahill and Pohl's formula, for comparison, with the speeds of sound from Voigt's averages of VASP's r²SCAN+rVV10 elastic constants. For those a learned potential proposed how the ions follow a strain.", "known_error": "For about 75 oxides and nitrides, the value at 300 K was a median 1.0 times the measured one, and 0.7 to 1.6 for eight in ten. Such cells' Young's moduli average about a fifth under the measured ones, so the speeds are probably a tenth low.", "longitudinal_and_transverse_speeds_km_per_s": [4.68, 2.41], "at_300_k_w_per_m_k": 0.89, "at_high_temperature_w_per_m_k": 0.98}, "thermodynamics": {"method": "Our harmonic sums over the same r²SCAN+rVV10 modes of our DFT code, at constant volume.", "known_error": "They weren't checked against measurements. They leave out anharmonicity, expansion, the glass transition and the configurational entropy.", "heat_capacity_j_per_g_k": {"100 K": 0.116, "150 K": 0.17, "200 K": 0.212, "250 K": 0.244, "300 K": 0.268, "400 K": 0.297, "500 K": 0.314, "600 K": 0.324}, "vibrational_entropy_at_300_k_j_per_k_and_mole_of_atoms": 20.9, "zero_point_energy_mev_per_atom": 66.3}, "vibrations": {"method": "Our sums over the same harmonic r²SCAN+rVV10 modes and Allen–Feldman diffusivities of our DFT code, with the cells pooled. A participation ratio is 1 where all atoms share a mode's energy equally.", "known_error": "They weren't checked against measurements. In four cells of various glasses, VASP's wavenumbers agreed within about 5 cm⁻¹ (root mean square). So small a cell describes the lowest band poorly, and overstates a localised mode's participation ratio.", "columns": ["per cent of the modes", "their mean diffusivity in mm²/s", "per cent of the conductivity at 300 K", "their mean participation ratio at Γ", "per cent of the infrared intensity at Γ, by the Born charges of every cell"], "by_wavenumber_per_cm": {"0 to 50": [2.1, 0.746, 6.1, 0.2, 0.2], "50 to 100": [8.9, 0.438, 15.2, 0.24, 0.8], "100 to 150": [10.8, 0.387, 16.1, 0.27, 1.6], "150 to 200": [9.1, 0.331, 11.3, 0.31, 3.0], "200 to 250": [7.9, 0.229, 6.5, 0.33, 6.3], "250 to 300": [6.4, 0.256, 5.6, 0.33, 13.2], "300 to 350": [6.5, 0.312, 6.5, 0.32, 16.8], "350 to 400": [6.6, 0.326, 6.5, 0.33, 14.4], "400 to 450": [6.9, 0.318, 6.2, 0.34, 11.2], "450 to 500": [7.0, 0.306, 5.6, 0.32, 10.4], "500 to 550": [6.8, 0.286, 4.6, 0.32, 7.8], "550 to 600": [5.6, 0.293, 3.5, 0.3, 5.0], "600 to 650": [4.5, 0.282, 2.5, 0.27, 3.4], "650 to 700": [3.4, 0.28, 1.7, 0.27, 2.1], "700 to 750": [3.5, 0.238, 1.3, 0.23, 1.6], "750 to 800": [2.6, 0.155, 0.6, 0.15, 1.5], "800 to 850": [1.2, 0.058, 0.1, 0.06, 0.5], "850 to 900": [0.2, 0.03, 0.0, 0.03, 0.3]}}, "dielectric_response": {"method": "Perturbation theory in r²SCAN+rVV10 by our DFT code, on a shifted 2×2×2 mesh, with the ions' part from the harmonic modes at Γ. One soft mode can dominate that part in a cell, so these are medians over every cell.", "known_error": "These weren't themselves checked against measurements. In 356 oxide cells both constants were a median 2% above those of a method in VASP, whose static constant erred by about 25% against measured oxides. That one was 1.6 to 1.8 times too high for five of nine films with much La or Zr, and only 0.4 to 0.6 of the four highest measured constants, those of Nb₂O₅, SrTa₂O₆, LaLuO₃ and a bismuth borate.", "electronic_dielectric_constant": 4.37, "static_dielectric_constant": 21.5, "mean_born_charges_e": {"Hf": 4.96, "Lu": 3.84, "O": -2.48}}, "notes_on_the_results": {"remarks": ["1 of the 6 melts showed Bragg peaks at first, and ended amorphous only when cooled again, faster."]}, "run_times": ["r²SCAN+rVV10 relaxation, perturbation theory with a field and Allen–Feldman sums in our DFT code, 6 runs (97 to 102 atoms): 773 to 978 s each on 16 vCPUs (AMD EPYC)."]}